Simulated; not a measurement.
{"formula": "Cu2Zn3(AsO4)4", "space_group": "P1", "property": "Bader charges", "method": {"name": "r²SCAN, with Bader's analysis of the density", "program": "our DFT code", "known_error": "In our tests on over 100 crystals, our DFT code's and VASP's mean charges of an element differed by 0.01 e in the median, and by about 0.3 e at most, in perchlorates, where our DFT code's match a calculation with all the electrons."}, "notes": ["Sites are numbered by element in the order of the structure's list, and are given only where an element's atoms differ by 0.05 e or more.", "A Bader charge is not an oxidation state: in a salt it's usually smaller, and in an alloy it also counts how the atoms share the space.", "Our own script averages the atoms' charges, and gives any maximum of the density on a bond between two like atoms of a non-metal or metalloid to those atoms.", "The remaining notes are on the crystal's structure and ground state.", "The gap of an oxide of Zn, Cd, In or tetravalent Sn in r²SCAN is often half the real one."], "values": {"mean_charges_e": {"Cu": 1.36, "Zn": 1.43, "As": 2.81, "O": -1.14}, "charges_of_unlike_sites_e": {"O1": -1.15, "O2": -1.0, "O3": -1.22, "O4": -1.18, "O5": -1.18, "O6": -1.13, "O7": -1.14, "O8": -1.23, "O9": -1.17, "O10": -1.1, "O11": -1.02, "O12": -1.18, "O13": -1.1, "O14": -1.16, "O15": -1.2, "O16": -1.11}, "mean_basin_volumes_Å3": {"Cu": 10.3, "Zn": 9.7, "As": 7.6, "O": 14.4}}, "structure": {"cell": {"a": 5.305, "b": 6.887, "c": 9.246, "alpha": 81.32, "beta": 79.68, "gamma": 69.6}, "sites": [["Cu", "1a", 0, 0, 0], ["Cu", "1a", 0.4807, 0.0022, 0.4871], ["Zn", "1a", 0.1139, 0.6868, 0.6529], ["Zn", "1a", 0.3837, 0.312, 0.8619], ["Zn", "1a", 0.8445, 0.3523, 0.3469], ["As", "1a", 0.0269, 0.7853, 0.3188], ["As", "1a", 0.4658, 0.2244, 0.177], ["As", "1a", 0.5567, 0.7787, 0.8082], ["As", "1a", 0.9759, 0.2283, 0.676], ["O", "1a", 0.1742, 0.9923, 0.6145], ["O", "1a", 0.1858, 0.8635, 0.1523], ["O", "1a", 0.1822, 0.362, 0.6911], ["O", "1a", 0.251, 0.692, 0.4397], ["O", "1a", 0.228, 0.3299, 0.0648], ["O", "1a", 0.2771, 0.1634, 0.3411], ["O", "1a", 0.3294, 0.9954, 0.885], ["O", "1a", 0.3991, 0.6096, 0.7958], ["O", "1a", 0.6256, 0.3865, 0.1941], ["O", "1a", 0.6848, 0.8581, 0.6299], ["O", "1a", 0.6809, -0.0019, 0.1037], ["O", "1a", 0.7478, 0.3511, 0.564], ["O", "1a", 0.7911, 0.0224, 0.3759], ["O", "1a", 0.8045, 0.1705, 0.8451], ["O", "1a", 0.855, 0.6322, 0.3067], ["O", "1a", 0.859, 0.6894, 0.8646]], "relaxed_in": "r²SCAN", "starting_structure": "a calculated one from the Alexandria database"}, "ground_state": {"method": "r²SCAN", "program": "our DFT code", "energy_above_hull_meV_per_atom": 90, "magnetic_order": "none"}, "run_times": {"this_property": ["Our DFT code, r²SCAN single point with Bader charges (25 atoms, 140 k-points): 59 s on 16 vCPUs (Intel Xeon)."]}}